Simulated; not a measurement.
{"material": "PtSeTe on WSe₂", "family": "stacked monolayers of transition-metal dichalcogenides", "design": {"first": "WSe2", "second": "PtSeTe"}, "what": "The band offsets of one monolayer on another. The barrier for an electron is the second sheet's conduction edge less the first's, and for a hole the first's valence edge less the second's. Where a sheet's two faces are of different elements, the one named last faces the other sheet. A polar sheet's free structure may be given either way up. No sheet's stability was tested. Structures are Cartesian, in Å.", "method": "Each free sheet is relaxed in r²SCAN+rVV10 within its structure type, after a rough relaxation in PBEsol. Its band edges against the vacuum are HSE06's, with r²SCAN's shift by spin–orbit coupling. A slightly strained common cell, relaxed in r²SCAN+rVV10, adds the dipole that joining makes. It stands for a twisted or incommensurate stack, on which the spacing and binding depend. The sheets' mixing of states and screening of each other are left out, as are excitons, and an alloy is one ordered cell. All is in VASP, without spin polarisation.", "check_against_measurements": {"summary": "Five measured barriers for electrons, all between dichalcogenides of Mo, W or Pt, were missed by 0.07 eV on average, and the difference between two that share a sheet by 0.13 eV, against 0.29 for predicting no change. Three are differences of excitons' energies that neglect their binding, so are probably too small (Baranowski 2017, Catanzaro 2023, Zhao 2024), one is converted from a valence offset (Li 2021, with Goryca 2019's gaps), and the only one from tunnelling spectra was missed by 0.26 eV (Zhang 2025). No polar sheet, no sheet of Zr, Hf or Pd, and no gap or binding energy was checked.", "properties": {"barrier for electrons": {"bar": "missed, with only five measured junctions and four independent changes, where it asks for six of each (their error in a change was 0.13 eV, against 0.29 for predicting none)", "least_change_taken_as_resolved": "0.3 eV"}}, "failed": {"barrier for holes": "an error in a change of 1.12 eV, against a bar of 0.35 and 1.07 for predicting no change, mostly through three doubtful measurements among nine"}}, "caution": "Some of these results are doubtful; see the notes after them.", "first": {"name": "WSe2", "formula": "WSe2", "structure_type": "trigonal prisms, like MoS₂", "edges_against_the_facing_vacuum_eV": {"r2SCAN": {"valence": -5.308, "conduction": -3.622}, "HSE06": {"valence": -5.493, "conduction": -3.472}, "HSE06_with_spin_orbit_shift": {"valence": -5.248, "conduction": -3.527}}, "edges_in_this_cell's_zone": ["K", "K"], "gap_eV": 1.72, "least_direct_gap_eV": 1.72, "vacuum_rise_from_far_to_facing_side_eV": -0.0, "before_relaxing": {"symbols": ["Se", "W", "Se"], "cell": [[3.3667, 0.0, 0.0], [-1.68335, 2.915648, 0.0], [0.0, 0.0, 17.362545]], "positions": [[-0.0, 1.943765, 7.0], [0.0, 0.0, 8.681272], [-0.0, 1.943765, 10.362545]]}, "relaxed": {"symbols": ["Se", "W", "Se"], "cell": [[3.304491, 0.0, 0.0], [-1.652245, 2.861773, 0.0], [0.0, 0.0, 17.333978]], "positions": [[-0.0, 1.907849, 7.0], [-0.0, 0.0, 8.666989], [-0.0, 1.907849, 10.333978]]}}, "second": {"name": "PtSeTe", "formula": "PtTeSe", "structure_type": "octahedra, like CdI₂", "edges_against_the_facing_vacuum_eV": {"r2SCAN": {"valence": -4.976, "conduction": -3.849}, "HSE06": {"valence": -5.115, "conduction": -3.682}, "HSE06_with_spin_orbit_shift": {"valence": -4.844, "conduction": -3.713}}, "edges_in_this_cell's_zone": ["Γ", "0.82 Å⁻¹ from Γ"], "gap_eV": 1.131, "least_direct_gap_eV": 1.656, "vacuum_rise_from_far_to_facing_side_eV": -0.883, "before_relaxing": {"symbols": ["Se", "Pt", "Te"], "cell": [[3.6608, 0.0, 0.0], [-1.8304, 3.170346, 0.0], [0.0, 0.0, 17.188142]], "positions": [[-0.0, 2.113564, 7.0], [0.0, 0.0, 8.444454], [1.8304, 1.056782, 10.188142]]}, "relaxed": {"symbols": ["Se", "Pt", "Te"], "cell": [[3.832608, 0.0, 0.0], [-1.916304, 3.319136, 0.0], [0.0, 0.0, 16.727501]], "positions": [[-0.0, 2.212757, 7.0], [-0.0, 0.0, 8.309944], [1.916304, 1.106379, 9.727501]]}}, "alignment": "type I, with both carriers lowest in PtSeTe", "barriers_from_first_into_second_eV": {"electron": -0.197, "hole": -0.392}, "stack": {"principal_strains": [[0.0022, 0.0022], [-0.0022, -0.0022]], "spacing_A": 3.675, "rigid_binding_meV_per_A2": 15.78, "rise_of_second_sheet_by_the_dipole_eV": -0.012, "before_relaxing": {"symbols": ["Se", "W", "Se", "Se", "W", "Se", "Se", "W", "Se", "Se", "W", "Se", "Se", "Pt", "Te", "Se", "Pt", "Te", "Se", "Pt", "Te"], "cell": [[6.623643, 0.0, 0.0], [-3.311821, 5.736243, 0.0], [0.0, 0.0, 23.490479]], "positions": [[-0.0, 1.912081, 7.0], [0.0, 0.0, 8.666989], [-0.0, 1.912081, 10.333978], [-1.655911, 4.780203, 7.0], [-1.655911, 2.868122, 8.666989], [-1.655911, 4.780203, 10.333978], [3.311821, 1.912081, 7.0], [3.311822, 0.0, 8.666989], [3.311821, 1.912081, 10.333978], [1.655911, 4.780203, 7.0], [1.655911, 2.868122, 8.666989], [1.655911, 4.780203, 10.333978], [1.41394, 2.082081, 16.490479], [0.31, 3.994162, 15.180535], [-0.79394, 2.082081, 13.762978], [4.725762, 0.17, 16.490479], [3.621822, 2.082081, 15.180535], [2.517881, 0.17, 13.762978], [-1.897881, 3.994162, 16.490479], [0.31, 0.17, 15.180535], [2.517881, 3.994162, 13.762978]]}, "relaxed": {"symbols": ["Se", "W", "Se", "Se", "W", "Se", "Se", "W", "Se", "Se", "W", "Se", "Se", "Pt", "Te", "Se", "Pt", "Te", "Se", "Pt", "Te"], "cell": [[6.623643, 0.0, 0.0], [-3.311821, 5.736243, 0.0], [0.0, 0.0, 23.740838]], "positions": [[0.000225, 1.912126, 7.0], [-0.000163, -0.000446, 8.665288], [0.004245, 1.911588, 10.326139], [-1.656138, 4.780167, 7.000616], [4.968137, 2.867849, 8.66584], [-1.657385, 4.777492, 10.332135], [3.311884, 1.912332, 7.00104], [3.310631, 0.000543, 8.665945], [3.312861, 1.912686, 10.335434], [1.655726, 4.780533, 7.0004], [1.656808, 2.86888, 8.665445], [1.651959, 4.783198, 10.329936], [1.412693, 2.08205, 16.740838], [0.310301, 3.993969, 15.426457], [-0.799855, 2.08324, 14.008567], [4.726096, 0.169317, 16.740671], [3.622104, 2.081585, 15.429972], [2.52069, 0.172874, 14.003933], [-1.897641, 3.994745, 16.740497], [0.310733, 0.169437, 15.425194], [2.520663, 3.989943, 14.00562]]}}, "notes_on_the_results": {"warnings": ["One barrier is too near zero for this method to settle the type of alignment."]}, "run_times": ["r²SCAN+rVV10 relaxation of a free sheet in VASP, on 10×10 k-points (3 atoms): 314 s on 16 vCPUs (Intel Xeon).", "r²SCAN and HSE06 bands of a free sheet in VASP, on 18×18 k-points (3 atoms): 209 s on 16 vCPUs (Intel Xeon).", "r²SCAN bands of a free sheet with spin–orbit coupling in VASP, on 36×36 k-points (3 atoms): 575 s on 16 vCPUs (AMD EPYC).", "r²SCAN+rVV10 relaxation of a free sheet in VASP, on 8×8 k-points (3 atoms): 278 s on 16 vCPUs (AMD EPYC).", "r²SCAN and HSE06 bands of a free sheet in VASP, on 12×12 k-points (3 atoms): 87 s on 16 vCPUs (Intel Xeon).", "r²SCAN bands of a free sheet with spin–orbit coupling in VASP, on 24×24 k-points (3 atoms): 518 s on 16 vCPUs (AMD EPYC).", "r²SCAN+rVV10 search for the stack's spacing in VASP, on 4×4 k-points (21 atoms): 766 s on 16 vCPUs (AMD EPYC).", "r²SCAN+rVV10 relaxation of the stack in VASP, on 4×4 k-points (21 atoms): 476 s on 16 vCPUs (AMD EPYC).", "r²SCAN+rVV10 energy and dipole of the stack in VASP, on 4×4 k-points (21 atoms): 297 s on 16 vCPUs (AMD EPYC).", "r²SCAN+rVV10 energy and dipole of the stack's lower sheet in VASP, on 4×4 k-points (12 atoms): 160 s on 16 vCPUs (Intel Xeon).", "r²SCAN+rVV10 energy and dipole of the stack's upper sheet in VASP, on 4×4 k-points (9 atoms): 143 s on 16 vCPUs (AMD EPYC)."]}